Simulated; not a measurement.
{"material": "amorphous Si₅₇Ca₂₂Al₂₁ oxynitride with 21% N", "nominal_atomic_percent": {"Al": 8.35, "Ca": 8.74, "N": 12.65, "O": 47.6, "Si": 22.66}, "how_its_cells_were_made": "The learned potential PET-MAD-S 1.6 cooled 6 melts of about 100 atoms (starting temperature 3900 to 4200 K) at 85 to 93 K/ps, with its pressure corrected to DFT's, to 45% of their starting temperature, and then to 300 K in a few ps. VASP, in r²SCAN+rVV10 without spin, then relaxed each glass's atoms and volume at 0 K. Springs kept the hot anions from pairing. So fast a quench leaves more disorder than a real glass has, and the composition may really crystallise or unmix.", "cell": "Number 5 of 6. One cell's values scatter about the glass's.", "atoms_in_the_cell": {"Al": 8, "Ca": 9, "N": 14, "O": 48, "Si": 24}, "structure": {"method": "A learned potential's quench, last relaxed in r²SCAN+rVV10 by our DFT code.", "cubic_cell_side_angstrom": 11.064, "positions_angstrom": {"Al": [[0.06, 0.09, 4.56], [2.84, 4.09, 5.6], [7.18, 8.56, 1.61], [5.44, 5.96, 5.79], [0.68, 10.45, 9.95], [10.87, 4.28, 0.11], [7.77, 4.0, 3.37], [5.15, 2.29, 4.31]], "Ca": [[1.64, 0.7, 1.63], [9.39, 3.82, 8.58], [4.14, 8.47, 7.8], [10.72, 7.74, 8.04], [2.25, 4.45, 2.72], [10.48, 4.79, 5.46], [7.95, 0.88, 3.0], [7.9, 6.12, 10.65], [11.0, 7.5, 1.11]], "N": [[6.93, 2.83, 4.58], [0.67, 4.75, 9.47], [4.33, 7.39, 5.86], [6.48, 8.23, 8.33], [0.08, 9.52, 5.82], [9.17, 10.33, 4.41], [7.52, 9.0, 10.87], [6.02, 5.9, 4.01], [2.06, 8.24, 4.47], [6.93, 10.96, 9.08], [7.18, 1.43, 7.16], [7.15, 6.48, 6.21], [2.8, 6.43, 8.34], [9.04, 9.08, 1.79]], "O": [[6.55, 3.9, 7.14], [0.55, 2.35, 8.34], [9.26, 1.32, 9.1], [7.91, 7.94, 3.81], [5.37, 1.18, 2.93], [5.52, 2.41, 9.06], [4.55, 0.19, 7.92], [3.15, 10.16, 6.06], [1.42, 4.1, 6.69], [0.88, 7.48, 9.99], [6.39, 9.96, 2.31], [0.09, 1.15, 5.96], [9.96, 5.68, 0.53], [10.9, 1.19, 3.02], [1.7, 10.8, 3.81], [5.17, 5.09, 8.99], [8.66, 5.39, 4.08], [1.8, 6.6, 2.02], [3.63, 3.24, 4.25], [4.26, 5.72, 1.91], [10.26, 9.54, 10.39], [2.46, 5.57, 4.67], [9.12, 2.99, 2.74], [0.47, 3.66, 3.93], [2.19, 10.04, 10.78], [9.0, 3.36, 6.42], [10.57, 7.99, 3.63], [4.75, 1.2, 5.59], [4.02, 10.76, 1.24], [4.84, 9.48, 10.05], [9.73, 3.0, 10.82], [8.82, 8.38, 6.62], [2.77, 5.76, 10.9], [0.91, 10.82, 8.29], [0.59, 3.27, 1.46], [8.78, 6.63, 8.49], [6.55, 6.94, 1.47], [2.46, 1.46, 6.91], [6.71, 4.39, 1.98], [0.25, 0.85, 10.87], [3.01, 3.68, 8.66], [9.24, 10.69, 7.3], [4.2, 4.74, 6.58], [7.5, 4.15, 9.64], [4.15, 9.88, 3.67], [3.69, 8.14, 0.87], [8.84, 0.44, 0.5], [0.21, 6.82, 5.98]], "Si": [[3.0, 7.01, 5.08], [0.91, 1.08, 7.33], [8.22, 0.51, 8.13], [6.23, 3.86, 8.75], [2.77, 9.78, 4.5], [3.13, 6.65, 1.15], [3.76, 5.08, 8.18], [9.8, 1.43, 10.63], [7.54, 6.5, 4.57], [3.69, 9.58, 0.13], [9.49, 9.74, 6.04], [1.76, 6.17, 9.65], [8.94, 9.83, 0.27], [1.42, 3.73, 8.3], [10.74, 2.82, 2.83], [5.91, 1.03, 8.29], [0.43, 8.09, 5.02], [9.2, 8.9, 3.45], [6.51, 9.35, 9.56], [7.47, 2.88, 6.21], [3.72, 0.54, 6.57], [5.86, 5.73, 2.35], [7.71, 7.42, 7.49], [5.0, 10.72, 2.58]]}}, "density": {"method": "The volume that VASP's r²SCAN+rVV10 gave after the learned potential's quench.", "known_error": "It was 4% from the measured density (root mean square) in 45 oxide glasses and dense films.", "g_per_cm3": 2.72}, "thermal_conductivity": {"method": "Calculated by the harmonic theory of Allen and Feldman, in r²SCAN+rVV10 without spin, by our plane-wave PAW DFT code. That relaxed the cell's atoms again at its volume, to 0.003 eV/Å, and found its force constants by perturbation theory, at 500 eV and Γ. They were interpolated to 4×4×4 wavevectors, with the long-ranged forces of the Born charges. A mode's diffusivity sums its couplings to the others by the heat flux, and we gave that sum's delta function a Gaussian's standard deviation of 1.4 meV, which is four spacings of the lower half of the modes. The modes have Bose–Einstein statistics, and the structure is frozen at every temperature. Anharmonicity, the long free paths of sound waves, any electrons' heat and a film's interfaces are left out.", "known_error": "It usually reads low, and it failed its check on films. For about 55 bulk oxide glasses at room temperature, it gave a median 0.8 of the measured value, and 0.65 to 1.1 for eight in ten. About a quarter of those were measured as diffusivities, which we multiplied by our own heat capacities. For 19 oxide and nitride films the median was 0.8 too, but that range was 0.5 to 1.6, and it predicted the changes between one laboratory's films no better than assuming none. In–Zn and In–Ga–Zn oxides read 0.45 to 0.75, and no oxide of Hf or Zr could be checked. Other temperatures are nearly unchecked, and the cold values can be much lower still, as Si₃N₄'s was at 100 K.", "at_300_k_w_per_m_k": 0.941, "along_x_y_and_z_at_300_k_w_per_m_k": [1.01, 0.872, 0.937], "by_temperature_w_per_m_k": {"100 K": 0.448, "150 K": 0.641, "200 K": 0.775, "250 K": 0.87, "300 K": 0.941, "400 K": 1.03, "500 K": 1.09, "600 K": 1.13}}, "dielectric_response": {"method": "Perturbation theory in r²SCAN+rVV10 by our DFT code, on a shifted 2×2×2 mesh, with the ions' part from the harmonic modes at Γ. One soft mode can dominate that part in a cell.", "known_error": "These weren't themselves checked against measurements. In 356 oxide cells both constants were a median 2% above those of a method in VASP, whose static constant erred by about 25% against measured oxides. That one was 1.6 to 1.8 times too high for five of nine films with much La or Zr, and only 0.4 to 0.6 of the four highest measured constants, those of Nb₂O₅, SrTa₂O₆, LaLuO₃ and a bismuth borate.", "electronic_dielectric_constant": 2.81, "static_dielectric_constant": 7.68, "mean_born_charges_e": {"Al": 2.69, "Ca": 2.37, "N": -2.11, "O": -1.81, "Si": 3.08}}, "run_times": ["r²SCAN+rVV10 relaxation, perturbation theory with a field and Allen–Feldman sums in our DFT code (103 atoms): 470 s on 16 vCPUs (AMD EPYC)."]}